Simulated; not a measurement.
{"formula": "Ca6As2PN", "space_group": "P2_1/c", "property": "orbital make-up of the electronic states", "method": {"name": "r²SCAN+rVV10, with Löwdin's projections of the states", "program": "our DFT code", "known_error": "In our tests on 61 crystals, our DFT code and VASP agreed within 0.05 eV on a centre and 1 point on a share nine times in ten, but another choice of orbitals often changes a share by 10 to 60% of itself, and typically moves a centre by 0.1 eV, or by 0.3 for an early metal's d and 0.7 for a metal's p."}, "notes": ["Our DFT code projects the states on free atoms' orbitals, made orthogonal by Löwdin's method, and our own script averages over energy, so counts and shares are approximate.", "A shell's centre is the mean energy of the middle 80% of its filled states, over all its element's atoms, and its marks are the means around their 10% and 90% points. Its count includes its share of the bonds, so a formally empty shell has one too.", "What a shell has below the lowest energy that is counted, as in the 2s bands of N, O and F, is left out, so its count can be short.", "Energies are from the valence-band top, and states are counted down to −12 eV, or −17 for As 4s. A shell may have gaps between its marks, so its centre is a mean and needn't be a level. Weight in a distant band can pull a mark far out, and the centre too.", "The shares of the highest filled and the lowest empty state are means over any states that are degenerate with them. Those within 0.3 eV can differ, since a flatter band nearby can outweigh that state.", "The rest of the states lies in shells that aren't named, such as most elements' outer s, or in no orbital, as between the atoms. At the lowest empty state it is so large that the named shells are a poor description. Most metals' empty p shells aren't projected on, so their neighbours' counts and shares take in part of that weight.", "The empty d shell of Ca is projected on for the shares, and not for the counts.", "The d shell of Ca is wide enough to take in part of the neighbours' states, so its weight in the filled states can be too high.", "The remaining notes are on the crystal's structure and ground state.", "The gap in r²SCAN+rVV10 is typically 20 to 30% too narrow, by our tests."], "values": {"filled_shells": {"As 4s": {"electrons_per_atom": 1.8, "centre_eV": -9.36, "lower_mark_eV": -9.5, "upper_mark_eV": -8.9}, "As 4p": {"electrons_per_atom": 4.9, "centre_eV": -1.25, "lower_mark_eV": -2.3, "upper_mark_eV": -0.4}, "P 3p": {"electrons_per_atom": 5.0, "centre_eV": -1.02, "lower_mark_eV": -2.3, "upper_mark_eV": -0.2}, "N 2p": {"electrons_per_atom": 4.9, "centre_eV": -1.36, "lower_mark_eV": -2.2, "upper_mark_eV": -0.7}}, "shares_within_0.3_eV_of_the_valence_band_top_percent": {"P 3p": 37, "As 4p": 32, "Ca 3d": 21, "N 2p": 6, "the rest": 3}, "shares_within_0.3_eV_of_the_conduction_band_bottom_percent": {"Ca 3d": 70, "As 4s": 2, "As 4p": 2, "the rest": 25}, "shares_of_the_highest_filled_state_percent": {"As 4p": 34, "P 3p": 33, "Ca 3d": 20, "N 2p": 10, "the rest": 2}, "shares_of_the_lowest_empty_state_percent": {"Ca 3d": 37, "As 4s": 14, "As 4p": 3, "the rest": 46}}, "structure": {"cell": {"a": 6.899, "b": 7.251, "c": 12.028, "beta": 124.96}, "sites": [["Ca", "4e", 0.1599, 0.045, 0.2666], ["Ca", "4e", 0.2633, 0.6812, 0.0524], ["Ca", "4e", 0.3799, 0.2117, 0.0576], ["As", "4e", 0.2664, 0.0647, 0.7491], ["P", "2a", 0, 0, 0], ["N", "2d", 0.5, 0, 0.5]], "relaxed_in": "r²SCAN+rVV10", "starting_structure": "a calculated one from the Alexandria database"}, "ground_state": {"method": "r²SCAN+rVV10", "program": "our DFT code", "energy_above_hull_meV_per_atom": 58, "magnetic_order": "none"}, "run_times": {"this_property": ["Our DFT code, r²SCAN+rVV10 single point with density of states, 2 runs (20 atoms, 48 k-points, 384-point k-mesh for the density of states): 62 to 70 s each on 16 vCPUs (AMD EPYC).", "Of these, the runs added for the analysis of the shells (methods run: r²SCAN+rVV10) used 17 vCPU-minutes.", "Of these, the runs added for the analysis of the band edges (methods run: r²SCAN+rVV10) used 19 vCPU-minutes.", "A calculation may also rest on runs that weren't added for it."]}}